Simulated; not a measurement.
{"formula": "ScMgCu4Zn2", "space_group": "P4/mmm", "property": "plasma frequency and Fermi velocity", "method": {"name": "r²SCAN", "program": "The DFT code and BoltzTraP2 26.3.1", "known_error": "In our tests on 28 metals, its plasma frequencies missed the measured ones by 13% in the median and were mostly too high, most of all in the magnets Fe and FeSn, at 1.7 and 2.6 times the measured."}, "notes": ["BoltzTraP2 interpolated the bands from 432 irreducible k-points. The sums over the Fermi surface are at 300 K, without spin–orbit coupling. The plasma frequency is Drude's, unscreened. All electrons are taken to have one mean free path λ, which isn't calculated. Correlations that make electrons heavier are left out."], "values": {"plasma_frequency_eV": 5.87, "rms_fermi_velocity_1e5_m_per_s": 6.94, "resistivity_times_mean_free_path_1e-16_ohm_m2": 10.3, "lowest_plasma_frequency_eV": 5.79, "highest_plasma_frequency_eV": 5.91, "resistivity_times_mean_free_path_along_best_axis_1e-16_ohm_m2": 10.3, "resistivity_times_mean_free_path_along_worst_axis_1e-16_ohm_m2": 10.4}, "structure": {"cell": {"a": 4.302, "c": 6.069}, "sites": [["Sc", "1a", 0, 0, 0], ["Mg", "1d", 0.5, 0.5, 0.5], ["Cu", "4i", 0, 0.5, 0.2574], ["Zn", "1b", 0, 0, 0.5], ["Zn", "1c", 0.5, 0.5, 0]], "relaxed_in": "r²SCAN", "starting_structure": "a calculated one from the Open Quantum Materials Database"}, "ground_state": {"method": "r²SCAN", "program": "dft", "energy_above_hull_meV_per_atom": 85, "magnetic_order": "none"}, "notes_on_the_results": {"notes": ["The plasma frequency is 5.91 eV in the ab plane and 5.79 along c, with a root mean square of 5.87. On their own k-mesh, these sums have 0.38 states per eV and atom at the Fermi level.", "The resistivity times λ is 10.4 × 10⁻¹⁶ Ω m² in the ab plane and 10.3 along c, with a harmonic mean of 10.3."]}, "run_times": {"this_property": ["r²SCAN single point with band energies, 2 runs (8 atoms, 392 k-points): 12 s (bands at 75 k-points) and 15 s (bands at 180 k-points) on 4 vCPUs (AMD EPYC).", "r²SCAN single point with band energies, 3 runs (8 atoms, 392 k-points): from 9 s (bands at 432 k-points) to 12 s (bands at 320 k-points) on 16 vCPUs (AMD EPYC), summing to 32 s.", "BoltzTraP2, band interpolation and Boltzmann transport, 3 runs (8 atoms, 6 bands): from 8 s (180 irreducible k-points) to 9 s (75 irreducible k-points) on 4 vCPUs (AMD EPYC), summing to 25 s.", "Together these used 12 vCPU-minutes."]}}